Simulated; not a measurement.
{"formula": "BaCa2La", "space_group": "P4/mmm", "property": "relaxed structure and formation energy", "method": {"name": "r²SCAN", "program": "dft", "known_error": "On alloys and other crystals with few anions or none in our tests, it missed measured formation enthalpies by 0.05 eV per atom and volumes by 1.5% on average. Its competing phases and elements may have used any of our builds. Put on one zero, their energies agreed within 0.13 meV per atom in nine of ten, but about one magnetic run in fifty ended in another state."}, "notes": ["A learned potential took the relaxation's first steps, and DFT finished it. No distortion of lower symmetry was looked for, except any that an order of spins or orbitals brings, so the crystal may be unstable against one.", "The hull is built from a list of measured and predicted phases of these elements, in the same method. Most of those were relaxed by a learned potential and then loosely by DFT, which in a few left the potential's cell as it was.", "The states at the Fermi level are averaged over about 0.1 eV.", "Our list of phases has no other structure of this formula, so none was compared."], "caution": "Some of these results are doubtful; see the notes after them.", "structure": {"cell": {"a": 4.344, "c": 9.926}, "sites": [["Ba", "1a", 0, 0, 0], ["Ca", "2h", 0.5, 0.5, 0.2803], ["La", "1b", 0, 0, 0.5]], "relaxed_in": "r²SCAN", "before_relaxation": {"source": "a calculated one from the Alexandria database", "space_group": "P4/mmm", "cell": {"a": 4.346, "c": 9.633}, "sites": [["Ba", "1a", 0, 0, 0], ["Ca", "2h", 0.5, 0.5, 0.2782], ["La", "1b", 0, 0, 0.5]]}}, "values": {"formation_energy_eV_per_atom": 0.065, "energy_above_hull_meV_per_atom": 65, "cohesive_energy_eV_per_atom": 2.47, "band_gap_eV": 0.0, "states_at_fermi_level_per_eV_per_atom": 0.95, "unenhanced_sommerfeld_coefficient_mJ_per_K2_per_mol_of_atoms": 2.23, "density_g_per_cm3": 3.16, "volume_Å3_per_atom": 46.83, "magnetic_order": "antiferromagnetic", "kind_of_order_is_decided_in_this_method": true, "net_moment_μB_per_formula_unit": 0.0, "dimensions_of_bonding": 3, "is_polar": false, "nearest_neighbours_Å": {"Ca–La": 3.77, "Ba–Ca": 4.14}, "neighbours": {"Ba": "8 Ca at 4.14 Å and 4 Ba at 4.34 Å", "Ca": "4 La at 3.77 Å, 4 Ba at 4.14 Å and 5 Ca (4 at 4.34 and 1 at 4.36 Å)", "La": "8 Ca at 3.77 Å and 4 La at 4.34 Å"}, "lowest_mixture_of_other_formulas": [{"formula": "Ca", "share_of_atoms": 0.5}, {"formula": "Ba", "share_of_atoms": 0.25}, {"formula": "La", "share_of_atoms": 0.25}], "energy_above_that_mixture_meV_per_atom": 65}, "notes_on_the_results": {"notes": ["The formation energy is relative to bcc Ba, fcc Ca and double hcp La.", "Only some starts reach its moments, and DFT often gives such a metal moments that the real one lacks, so this one's may not be real.", "In its magnetic order, a distortion strains the crystal by up to 1.0% and shifts atoms by up to 0.02 Å, which is averaged out in the structure that is given."]}, "run_times": {"relaxation_and_ground_state": ["The learned potential PET-MAD, first guess at the structure, which DFT may not use (4 atoms): 13 s on 4 vCPUs (AMD EPYC).", "r²SCAN single point, 13 runs: from 7 s (4 atoms, 192 k-points, light settings) to 43 s (8 atoms, 128 k-points, spin-polarised, light settings) on 4 vCPUs (AMD EPYC), summing to 3.7 min.", "r²SCAN single point (16 atoms, 50 k-points, spin-polarised, light settings): 27 s on 16 vCPUs (AMD EPYC).", "r²SCAN relaxation, 2 runs (4 atoms, 216 k-points, spin-polarised, 6 steps): 30 to 36 s each on 4 vCPUs (AMD EPYC).", "r²SCAN relaxation, 4 runs: from 20 s (4 atoms, 1,152 k-points, 5 steps) to 8.8 min (16 atoms, 288 k-points, spin-polarised, 7 steps) on 16 vCPUs (AMD EPYC), summing to 11 min.", "r²SCAN single point with band energies, 2 runs (16 atoms, 288 k-points, bands at 77 k-points, spin-polarised): 2.9 to 3.0 min each on 16 vCPUs (AMD EPYC).", "r²SCAN single point with band energies (16 atoms, 288 k-points, bands at 77 k-points, spin-polarised): 21 min on 16 vCPUs (AMD EPYC).", "Together these used 11 vCPU-hours."]}}